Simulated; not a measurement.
{"formula": "Er3Fe5O12", "space_group": "Ia-3d", "property": "electric field gradients and quadrupole couplings", "method": {"name": "r²SCAN+U (U = 2.5 eV on Fe)", "program": "our DFT code", "known_error": "In our tests on 74 crystals, none a known magnet or with a U, 83 quadrupole couplings lay typically 10% from the measured ones, but small ones can be far off, and in four salts with nearly degenerate d orbitals Fe's Mössbauer splittings were mostly 1.6 to 3 times too large."}, "notes": ["The gradients are for atoms at rest. Vzz is the tensor's principal value of largest size. A coupling is the size of eQVzz/h, for the isotope's tabulated quadrupole moment Q (Stone, IAEA, INDC(NDS)-0833, 2021). A site's number counts its element's sites in the structure's order.", "The gradients are those of the magnetic state, whose order, uneven filling of the orbitals or slight distortion can give a site a gradient or an asymmetry that the structure's symmetry forbids. Where it makes a site's atoms differ, the largest is given. An NQR line leaves out the hyperfine field of that order, which would split it.", "Any hyperfine field from the 4f moments of Er is left out.", "The remaining notes are on the crystal's structure and ground state.", "Er is calculated as trivalent, with its 4f electrons held in the core, so their moment and levels are left out. Its PAW file is pslibrary's, regenerated with an added f projector that was set by agreement with VASP.", "In our tests on oxides, the gap in r²SCAN with a U missed measured ones by 0.5 eV on average, and was about as often too wide as too narrow.", "r²SCAN+U can choose the wrong magnetic order, or give one to a crystal that really has none."], "structure": {"cell": {"a": 12.313}, "sites": [["Er", "24c", 0.125, 0, 0.25], ["Fe", "16a", 0, 0, 0], ["Fe", "24d", 0.375, 0, 0.25], ["O", "96h", 0.0261, 0.0582, 0.6511]], "relaxed_in": "r²SCAN+U (U = 2.5 eV on Fe)", "starting_structure": "a calculated one from the Materials Project"}, "values": {"sites": {"Er": {"Vzz_1e21_V_per_m2": null}, "Fe1": {"Vzz_1e21_V_per_m2": -2.9, "asymmetry": 0.0}, "Fe2": {"Vzz_1e21_V_per_m2": -5.4, "asymmetry": 0.0}, "O": {"Vzz_1e21_V_per_m2": 2.89, "asymmetry": 0.75, "Vzz_axis": "at 28° to its shortest bond (to Fe)", "isotope": "17O", "quadrupole_coupling_size_MHz": 1.79, "highest_NQR_line_MHz": 0.494}}}, "ground_state": {"method": "r²SCAN+U", "program": "our DFT code", "energy_above_hull_meV_per_atom": 4, "magnetic_order_without_4f_moments": "ferrimagnetic"}, "notes_on_the_results": {"notes": ["In 10²¹ V/m², Vzz comes out as +8.28 (asymmetry 0.33) at Er. That isn't given as a value, since the 4f electrons are frozen as a round shell, which leaves out their own gradient.", "By Löwdin's projections, O's p orbital along the axis of Vzz holds 1.67 electrons, and the two across it 1.73 each on average. These counts move charge from anions to cations, so they compare only between sites with like neighbours, and to about 0.03 electron. In our tests an imbalance of under 0.2 electron followed the gradient poorly."]}, "run_times": {"this_property": ["Our DFT code, r²SCAN+U single point with electric field gradients (80 atoms, 4×4×4 k-mesh, spin-polarised): 2.6 min on 16 vCPUs (Intel Xeon).", "Our DFT code, r²SCAN+U single point (80 atoms, 4×4×4 k-mesh, spin-polarised): 4.0 min on 16 vCPUs (Intel Xeon).", "Together these used 1.7 vCPU-hours."]}}